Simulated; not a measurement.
{"formula": "ScTiSnN", "space_group": "P6_3mc", "property": "electric field gradients and quadrupole couplings", "method": {"name": "r²SCAN", "program": "dft", "known_error": "In our tests on 74 crystals, 83 quadrupole couplings of various elements lay typically 10% from the measured ones, and within 25% four times in five, though small ones can be far off."}, "notes": ["The gradients are for atoms at rest. Vzz is the tensor's principal value of largest size. A coupling is the size of eQVzz/h, for the isotope's tabulated quadrupole moment Q (Stone, IAEA, INDC(NDS)-0833, 2021).", "Spin–orbit coupling is left out, which can move the gradients at and beside Sn. In our tests it moved some heavy elements' by next to nothing, and Bi's in Bi₂Se₃ by over half."], "caution": "Some of these results are doubtful; see the notes after them.", "values": {"sites": {"Sc": {"Vzz_1e21_V_per_m2": 1.5, "asymmetry": 0.0, "Vzz_axis": "along c", "isotope": "45Sc", "quadrupole_coupling_size_MHz": 7.97, "highest_NQR_line_MHz": 1.71}, "Ti": {"Vzz_1e21_V_per_m2": 0.99, "asymmetry": 0.0, "isotope": "49Ti", "quadrupole_coupling_size_MHz": 5.9, "highest_NQR_line_MHz": 1.26}, "Sn": {"Vzz_1e21_V_per_m2": -29.7, "asymmetry": 0.0}, "N": {"Vzz_1e21_V_per_m2": -0.25, "asymmetry": 0.0, "isotope": "14N", "quadrupole_coupling_size_MHz": 0.122, "highest_NQR_line_MHz": 0.092}}}, "structure": {"cell": {"a": 3.198, "c": 14.028}, "sites": [["Sc", "2b", "1/3", "2/3", 0], ["Ti", "2b", "1/3", "2/3", 0.3379], ["Sn", "2b", "1/3", "2/3", 0.6752], ["N", "2a", 0, 0, 0.4148]], "relaxed_in": "r²SCAN", "starting_structure": "a calculated one from the Open Quantum Materials Database"}, "ground_state": {"method": "r²SCAN", "program": "dft", "energy_above_hull_meV_per_atom": 51, "magnetic_order": "none"}, "notes_on_the_results": {"notes": ["At Ti, Sn and N, a coarser mesh of k-points may change the gradient by up to a quarter, or by 0.04 × 10²¹ V/m² where it is small."]}, "run_times": {"this_property": ["r²SCAN single point with electric field gradients (8 atoms, 4,056 k-points): 8 s on 16 vCPUs (AMD EPYC).", "r²SCAN single point with electric field gradients (8 atoms, 2,000 k-points): 47 s on 4 vCPUs (Intel Xeon).", "Together these used 5.3 vCPU-minutes."]}}